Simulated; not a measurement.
{"formula": "Sr3BiN", "space_group": "Pm-3m", "property": "point defect", "of": {"defect": "Sr vacancy"}, "method": {"name": "r²SCAN+rVV10 supercell at one k-point, searched from several starting structures in PBEsol, corrected for its size, and set against HSE06's band edges", "program": "VASP 6.6.1, with our DFT code for the band edges and the permittivity, and pydefect 0.10.1 for the correction", "known_error": "This sort of defect wasn't checked systematically, but donors' levels deeper than 0.1 eV were 0.4 eV from measured ones on average, and anion vacancies' 0.6 eV; formation energies were 0.5 eV off for Schottky and Frenkel pairs, nearly all in halides, and a like calculation of neutral oxygen vacancies was 0.8 eV off."}, "notes": ["Charges from +2 to −2 were calculated, in a supercell of 50 atoms whose images lie 11.6 Å apart. There, at one mean-value k-point, away from Γ, VASP relaxed twelve defect structures with PBEsol, and then, with r²SCAN+rVV10, the best at each charge that the defect held. A relaxation stops, often at its first step in the second functional, once it is predicted to gain under 4 meV more in the first or 8 meV in the second, and that gain is counted. One that runs out of steps may have up to 50 meV left. The size correction (after Kumagai and Oba) uses a static permittivity of 28.", "At a charge of 0 or above, the vacancy's holes can bond the anions around it in many ways. So further starting structures brought those anions together, or moved one towards the empty site. The most promising new structures, if any, were also relaxed in r²SCAN+rVV10, and count where it finds them clearly lower. A still lower one isn't ruled out.", "N₂ is taken as no richer than at 1000 K and 1 bar, and all else is at 0 K.", "The remaining notes are on the crystal's structure and ground state.", "The ground state's two gaps alone don't show whether spin–orbit coupling has inverted the bands.", "Without spin–orbit coupling, the gap in r²SCAN+rVV10 of a compound of Pb, Bi or Po can be far wider than the real one, as it is in PbTe and Bi₂Te₃.", "With spin–orbit coupling a gap in r²SCAN+rVV10 is usually too narrow, unless the bands are inverted, so it needn't be nearer the real one than the gap without."], "caution": "Some of these results are doubtful; see the notes after them.", "values": {"host_band_gap_eV": 0.92, "stable_charges": [1, -1, -2], "further_charges_may_be_stable": true, "transition_levels": [{"charges": "+1/-1", "above_valence_band_eV": 0.02, "below_conduction_band_eV": 0.9}, {"charges": "-1/-2", "above_valence_band_eV": 0.02, "below_conduction_band_eV": 0.9, "kind": "shallow acceptor"}], "formation_energy_with_fermi_level_at_valence_band_top_eV": {"+1": 2.5, "-1": 2.53, "-2": 2.56}, "formation_energy_with_fermi_level_in_mid_gap_eV": 1.64, "growth_for_these_energies": {"favours_the_defect": "most", "chemical_potentials_from_elements_at_0_K_eV": {"Sr": -1.15}, "in_equilibrium_with": ["N₂ gas at 1000 K and 1 bar", "solid Sr₃Bi₂ (structure by analogy)"]}, "opposite_growth": {"chemical_potentials_from_elements_at_0_K_eV": {"Sr": 0.0}, "in_equilibrium_with": ["elemental Sr"], "adds_to_formation_energy_eV": 1.15}, "unpaired_electrons": {"+1": 1, "-2": 0}}, "structure": {"cell": {"a": 5.199}, "sites": [["Sr", "3c", 0, 0.5, 0.5], ["Bi", "1a", 0, 0, 0], ["N", "1b", 0.5, 0.5, 0.5]], "relaxed_in": "r²SCAN+rVV10", "starting_structure": "a calculated one from the Materials Project"}, "ground_state": {"method": "r²SCAN+rVV10", "program": "our DFT code", "energy_above_hull_meV_per_atom": 0, "magnetic_order": "none"}, "notes_on_the_results": {"notes": ["Aligned by the mean electrostatic potential, HSE06's valence-band top lies 0.35 eV below r²SCAN+rVV10's, and its conduction-band bottom 0.08 eV above r²SCAN+rVV10's, whose gap is 0.49 eV with the supercell's settings. These values leave out spin–orbit coupling, which narrows the ground state's gap by 0.21 eV. Unless it is said below, a deep level stays put while those edges move, so its depth changes by that edge's shift.", "The level (+1/−1) takes more than one electron at once, but there the charge 0 lies 0.01 eV higher by a hydrogen-like estimate, so near that a negative U isn't shown. The level (−1/−2) is shallow: no deeper state of its hole was found by a search that began in PBEsol, and a hydrogen-like model with a calculated band mass of 0.33 free-electron masses binds it by roughly 0.023 eV.", "At a charge of −2, its 2 nearest N (at first 2.60 Å away) move about 0.2 Å outwards. At a charge of +1, with one unpaired electron and 78% of the atoms' spin on two N, one N atom nearby moves 4.2 Å, into the empty site, and then has 1 N at 1.30 Å.", "The level (+1/−1) lies so near the valence-band top that the charge +1 may not be stable. Only the nearest neighbours are listed, so longer bonds may be left out.", "The remaining notes are on the crystal's structure and ground state.", "Learned potentials relaxed some other structures of this formula and put them higher, and DFT didn't calculate them, so one may still be lower."]}, "run_times": {"this_property": ["Our DFT code, r²SCAN single point, 2 runs (5 atoms): 5 s (54 k-points) and 6 s (256 k-points) on 4 vCPUs (AMD EPYC).", "Our DFT code, r²SCAN single point with band energies, 3 runs (5 atoms): from 5 s (256 k-points, bands at 2 k-points) to 10 s (256 k-points, bands at 44 k-points) on 4 vCPUs (AMD EPYC), summing to 21 s.", "Our DFT code, HSE06 single point (5 atoms, 108 k-points): 14 s on 16 vCPUs (AMD EPYC).", "Our DFT code, r²SCAN DFPT Γ-point phonons, permittivity and Born charges with their ground state (5 atoms, 256 k-points, 2,048-point k-mesh for the density and further k-points of its own for the field's response): 26 s on 16 vCPUs (AMD EPYC).", "pydefect, finite-size charge corrections, 14 runs: 2 to 3 s each on 4 vCPUs (AMD EPYC), summing to 34 s.", "Its runs, timed or not, include those on the perfect crystal, and any on an element, but not those behind its hull of competing phases."]}}